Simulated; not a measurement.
{"formula": "BaCo2Si2O7", "space_group": "C2/c", "property": "lattice thermal conductivity", "of": {"temperature_K": 300}, "method": {"name": "the phonons' Boltzmann equation with three-phonon, four-phonon and isotope scattering but none by spins, and wave-like tunnelling between branches, on forces from r²SCAN+U", "program": "The DFT code, phono3py 4.13 and FourPhonon 1.3, with our own scripts for the force constants", "known_error": "In our test of r²SCAN near 300 K on 44 crystals that are bonded in three dimensions, it lay typically 13% above single crystals' measured values and 50% above polycrystals', and one in ten was off by a factor of 2. None of those was a metal or a magnet, or held hydrogen."}, "notes": ["The conductivity is a mean over directions, for the perfect lattice as it is at 0 K, whether or not that survives to this temperature.", "The force constants were fitted to the forces in 70 randomly displaced supercells, with Born charges found by perturbation theory with PBEsol+U, on the crystal as relaxed in that, with a U of 3.32 eV on Co.", "The forces are those of the ferrimagnetic state that was calculated, at 0 K. Heat that the spins carry is left out, and so is their scattering of phonons. That scattering would lower the lattice's part, above all where the spins are disordered. In our test at 300 K, MnF₂, MnO and MnTe, and NiO and Fe₂O₃ with a U, came out at 0.7 to 1.4 times their measured conductivities, but Cr₂O₃ at 3.4 times.", "The strongest bonds set the cubic forces' share, which says little of a loosely held atom.", "The carriers' medians are weighted by the heat that each mode carries, and that of the free path needn't be the product of the other two. These medians follow whichever modes still carry the heat, so more scattering can raise them.", "Branches are counted from the lowest at each wavevector.", "The phonons' mesh has 90 wavevectors, and a listed mode's share of the heat is that of all its equivalent wavevectors together. The modes nearest Γ also stand for the longer waves that the mesh misses, so their shares, and those of the lowest frequencies, depend on the mesh. The four-phonon rates are sampled at random, so the lifetime and share of a mode that is scattered mostly that way can be far off.", "Tunnelling between branches is in the conductivity, and is left out of the shares of the heat and of the medians.", "An element's sites are numbered in the order in which the structure lists them.", "The heat capacity and the diffusivity too are the vibrations' alone.", "Wavevectors q are in the reciprocal axes of the conventional cell.", "The remaining notes are on the crystal's structure and ground state.", "In our tests on oxides, the gap in r²SCAN with a U missed measured ones by 0.5 eV on average, and was about as often too wide as too narrow.", "r²SCAN+U can choose the wrong magnetic order, or give one to a crystal that really has none."], "structure": {"cell": {"a": 7.246, "b": 12.814, "c": 13.745, "beta": 90.22}, "sites": [["Ba", "8f", 0.1982, 0.0185, 0.1222], ["Co", "4e", 0, 0.229, 0.25], ["Co", "4e", 0, 0.7728, 0.25], ["Co", "8f", 0.0315, 0.2294, 0.5105], ["Si", "8f", 0.1765, 0.3938, 0.6186], ["Si", "8f", 0.2097, 0.3773, 0.134], ["O", "8f", 0.0043, 0.3185, 0.8668], ["O", "8f", 0.0726, 0.2786, 0.1156], ["O", "8f", 0.0879, 0.4867, 0.1221], ["O", "8f", 0.1238, 0.111, 0.9436], ["O", "8f", 0.1692, 0.1153, 0.2977], ["O", "8f", 0.219, 0.1357, 0.7544], ["O", "8f", 0.2494, 0.1357, 0.489]], "relaxed_in": "r²SCAN+U (U = 2.3 eV on Co)", "starting_structure": "a measured one from the Crystallography Open Database"}, "values": {"conductivity_W_per_m_K": 1.7, "conductivity_by_axis_W_per_m_K": {"a": 1.3, "b": 1.8, "c": 2.0}, "isotopically_pure_conductivity_W_per_m_K": 1.7, "conductivity_in_100_nm_grains_W_per_m_K": 1.4, "conductivity_by_axis_within_one_100_nm_grain_W_per_m_K": {"a": 1.1, "b": 1.5, "c": 1.5}, "frequency_below_which_heat_is_carried_in_100_nm_grains_cm-1": {"50%": 43, "90%": 177}, "percent_of_heat_by_the_lowest_three_branches_in_100_nm_grains": 64, "lattice_thermal_diffusivity_mm2_per_s": 0.77, "isochoric_heat_capacity_MJ_per_m3_K": 2.21, "heat_carriers": {"median_free_path_nm": 30, "median_speed_km_per_s": 2.6, "median_lifetime_ps": 10, "percent_of_heat_capacity_that_carries_half_the_heat": 0.33}, "frequency_below_which_heat_is_carried_cm-1": {"50%": 39, "90%": 131}, "percent_of_heat_by_frequency_cm-1": {"0 to 25": 8, "25 to 50": 61, "50 to 75": 13, "75 to 100": 4, "100 to 125": 4, "125 to 150": 2, "150 to 175": 2, "175 to 200": 1, "200 to 225": 1, "225 to 250": 1, "over 250": 5}, "percent_of_heat_by_branch": {"1": 27, "2": 34, "3": 13, "4": 3, "5": 3, "6": 1, "7 to 144": 20}, "modes_that_carry_the_most_heat": [{"branch": 2, "at": "q = (0, 0, 1/3)", "equivalent_wavevectors": 2, "frequency_cm-1": 28, "speed_km_per_s": 3.4, "lifetime_ps": 30, "percent_of_heat": 7.2}, {"branch": 1, "at": "q = (0, 0, 1/3)", "equivalent_wavevectors": 2, "frequency_cm-1": 23, "speed_km_per_s": 2.8, "lifetime_ps": 36, "percent_of_heat": 5.8}, {"branch": 1, "at": "q = (1/5, 0, 0)", "equivalent_wavevectors": 2, "frequency_cm-1": 27, "speed_km_per_s": 2.8, "lifetime_ps": 31, "percent_of_heat": 5.5}, {"branch": 2, "at": "q = (0, 1/3, 0)", "equivalent_wavevectors": 2, "frequency_cm-1": 29, "speed_km_per_s": 3.3, "lifetime_ps": 22, "percent_of_heat": 5.0}, {"branch": 1, "at": "q = (0, 1/3, 1/3)", "equivalent_wavevectors": 4, "frequency_cm-1": 32, "speed_km_per_s": 2.6, "lifetime_ps": 20, "percent_of_heat": 4.9}, {"branch": 3, "at": "q = (0, 0, 1/3)", "equivalent_wavevectors": 2, "frequency_cm-1": 43, "speed_km_per_s": 4.9, "lifetime_ps": 9.8, "percent_of_heat": 4.8}, {"branch": 2, "at": "q = (1/5, 1/3, 0)", "equivalent_wavevectors": 4, "frequency_cm-1": 39, "speed_km_per_s": 3.0, "lifetime_ps": 14, "percent_of_heat": 4.6}, {"branch": 2, "at": "q = (0, 1/3, 1/3)", "equivalent_wavevectors": 4, "frequency_cm-1": 34, "speed_km_per_s": 2.6, "lifetime_ps": 13, "percent_of_heat": 3.3}], "heat_capacity_weighted_anharmonic_linewidth_percent_of_frequency": 3.0, "cubic_forces_at_classical_thermal_displacements_percent_of_harmonic": 15, "four_phonon_percent_of_heat_carrying_phonons_scattering": 16, "tunnelling_percent_of_conductivity": 26}, "ground_state": {"method": "r²SCAN+U", "program": "dft", "energy_above_hull_meV_per_atom": 0, "magnetic_order": "ferrimagnetic"}, "notes_on_the_results": {"notes": ["The conductivity would be 16% higher without four-phonon scattering, and unchanged in the relaxation-time approximation.", "Our own correction for the longest sound waves, which phono3py's mesh samples poorly, gives 18% of the conductivity.", "The grains' walls are taken to scatter every phonon. The conductivity in grains includes 0.45 W/(m K) of tunnelling, which was calculated again with the walls' scattering added to the modes' widths. The values by axis within one grain include tunnelling.", "Tunnelling isn't calculated again for the mean values without four-phonon scattering and with one isotope of each element, but is held at 0.45 W/(m K).", "By the fitted force constants, the lowest optical mode at Γ is 57 cm⁻¹, moving the atoms mostly along a, with 67% of its kinetic energy on Ba, 14% on Co and 13% on O; and the lowest mode of the waves that double the cell, at q = (0, 0, 1/2), is 34 cm⁻¹, moving the atoms mostly along a, with 41% of its kinetic energy on Ba, 25% on Co (12% on Co3), 23% on O and 11% on Si. Under 40 cm⁻¹ the fit can be off by tens of cm⁻¹, and can hide a weak instability. A mode can be low because its atoms are heavy, so these shares needn't show which atom is held most loosely.", "A separate calculation of its harmonic spectrum, by frozen waves, found no imaginary mode at its own wavevectors.", "The remaining notes are on the crystal's structure and ground state.", "Its opposed Co moments are equal, as in an antiferromagnet, and it counts as ferrimagnetic only because no symmetry relates their sites."]}, "run_times": {"this_property": ["Drawing of randomly displaced supercells: 7 s on 4 vCPUs (AMD EPYC).", "r²SCAN+U single point, 59 runs (spin-polarised): from 40 s (144 atoms, 1 k-point) to 4.7 min (240 atoms, 4 k-points) on 16 vCPUs, summing to 1.9 h.", "r²SCAN+U single point, 10 runs (spin-polarised): from 5 s (144 atoms, 2 k-points) to 12 s (240 atoms, 4 k-points) on one H100 GPU, summing to 67 s.", "r²SCAN+U single point, 5 runs (144 atoms, spin-polarised): from 87 s (1 k-point) to 5.7 min (2 k-points) on 4 vCPUs, summing to 16 min.", "PBEsol+U single point, 3 runs (48 atoms, spin-polarised): from 37 s (16 k-points) to 1.9 min (60 k-points) on 4 vCPUs, summing to 3.2 min.", "PBEsol+U search for the lowest filling of the orbitals (48 atoms, 4 k-points, spin-polarised, light settings): 3.7 min on 4 vCPUs (Intel Xeon 6975P-C).", "PBEsol+U relaxation (48 atoms, 16 k-points, spin-polarised, 6 steps): 26 s on 16 vCPUs (AMD EPYC).", "PBEsol+U single point with band energies (48 atoms, 60 k-points, bands at 58 k-points, spin-polarised): 5 s on one H100 GPU.", "PBEsol+U single point with band energies (48 atoms, 60 k-points, bands at 39 k-points, spin-polarised): 60 s on 16 vCPUs (AMD EPYC).", "PBEsol+U DFPT permittivity and Born charges with their ground state (48 atoms, 30 k-points, spin-polarised): 38 min on 16 vCPUs (AMD EPYC).", "phono3py and FourPhonon, phonon Boltzmann transport with three-phonon scattering and randomly sampled four-phonon processes, after a fit of force constants to given forces (48 atoms, 90 three-phonon q-points): 24 min on 16 vCPUs (AMD EPYC).", "Together these used 49 vCPU-hours and 73 s of an H100."]}}